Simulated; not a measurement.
{"formula": "RbLiBeH4", "space_group": "P2_1/m", "property": "orbital make-up of the electronic states", "method": {"name": "r²SCAN, with Löwdin's projections of the states", "program": "our DFT code", "known_error": "In our tests on 61 crystals, our DFT code and VASP agreed within 0.05 eV on a centre and 1 point on a share nine times in ten, but another choice of orbitals often changes a share by 10 to 60% of itself, and typically moves a centre by 0.1 eV, or by 0.3 for an early metal's d and 0.7 for a metal's p."}, "notes": ["Our DFT code projects the states on free atoms' orbitals, made orthogonal by Löwdin's method, and our own script averages over energy, so counts and shares are approximate.", "A shell's centre is the mean energy of the middle 80% of its filled states, over all its element's atoms, and its marks are the means around their 10% and 90% points. Its count includes its share of the bonds, so a formally empty shell has one too.", "Energies are from the valence-band top, and states are counted down to −12 eV, or −17 for Rb 4p. A shell may have gaps between its marks, so its centre is a mean and needn't be a level. Weight in a distant band can pull a mark far out, and the centre too.", "The shares of the highest filled and the lowest empty state are means over any states that are degenerate with them. Those within 0.3 eV can differ, since a flatter band nearby can outweigh that state.", "These states are calculated without spin–orbit coupling, which would split Rb 4p.", "The remaining notes are on the crystal's structure and ground state.", "The gap in r²SCAN is typically 20 to 30% too narrow, by our tests."], "caution": "Some of these results are doubtful; see the notes after them.", "values": {"filled_shells": {"Rb 4p": {"electrons_per_atom": 6.0, "centre_eV": -9.5, "lower_mark_eV": -9.8, "upper_mark_eV": -9.3}, "H 1s": {"electrons_per_atom": 1.2, "centre_eV": -1.38, "lower_mark_eV": -3.9, "upper_mark_eV": -0.2}}, "shares_within_0.3_eV_of_the_valence_band_top_percent": {"H 1s": 67, "the rest": 33}, "shares_within_0.3_eV_of_the_conduction_band_bottom_percent": {"H 1s": 9, "the rest": 91}, "shares_of_the_highest_filled_state_percent": {"H 1s": 66, "the rest": 34}, "shares_of_the_lowest_empty_state_percent": {"H 1s": 10, "the rest": 90}}, "structure": {"cell": {"a": 4.618, "b": 5.383, "c": 7.218, "beta": 104.93}, "sites": [["Rb", "2e", 0.236, 0.25, 0.1271], ["Li", "2e", 0.8384, 0.25, 0.5136], ["Be", "2e", 0.3589, 0.25, 0.6916], ["H", "2e", 0.4465, 0.25, 0.518], ["H", "2e", 0.6041, 0.25, 0.8594], ["H", "4f", 0.1656, 0.0331, 0.6894]], "relaxed_in": "r²SCAN", "starting_structure": "a calculated one from the Alexandria database"}, "ground_state": {"method": "r²SCAN", "program": "our DFT code", "energy_above_hull_meV_per_atom": 14, "magnetic_order": "none"}, "notes_on_the_results": {"notes": ["The highest energy at which Rb 4p holds most of the states is −9.24 eV, and the next band begins 4.50 eV above that.", "The rest of the states lies in shells that aren't named, such as most elements' outer s, or in no orbital, as between the atoms. At the conduction-band bottom it is so large that the named shells are a poor description. Most metals' empty p shells aren't projected on, so their neighbours' counts and shares take in part of that weight."]}, "run_times": {"this_property": ["Our DFT code, r²SCAN single point with density of states (14 atoms, 120 k-points, 1,144-point k-mesh for the density of states): 27 s on 16 vCPUs (Intel Xeon)."]}}